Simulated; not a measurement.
{"formula": "NaCrTiS4", "space_group": "Cm", "property": "orbital make-up of the electronic states", "method": {"name": "r²SCAN, with Löwdin's projections of the states", "program": "our DFT code", "known_error": "In our tests on 61 crystals, our DFT code and VASP agreed within 0.05 eV on a centre and 1 point on a share nine times in ten, but another choice of orbitals often changes a share by 10 to 60% of itself, and typically moves a centre by 0.1 eV, or by 0.3 for an early metal's d and 0.7 for a metal's p."}, "notes": ["Our DFT code projects the states on free atoms' orbitals, made orthogonal by Löwdin's method, and our own script averages over energy, so counts and shares are approximate.", "A shell's centre is the mean energy of the middle 80% of its filled states, over all its element's atoms, and its marks are the means around their 10% and 90% points. Its count includes its share of the bonds, so a formally empty shell has one too.", "Energies are from the valence-band top, and states are counted down to −17 eV. A shell may have gaps between its marks, so its centre is a mean and needn't be a level. Weight in a distant band can pull a mark far out, and the centre too.", "The shares of the highest filled and the lowest empty state are means over any states that are degenerate with them. Those within 0.3 eV can differ, since a flatter band nearby can outweigh that state.", "The rest of the states lies in shells that aren't named, such as most elements' outer s, or in no orbital, as between the atoms. Most metals' empty p shells aren't projected on, so their neighbours' counts and shares take in part of that weight.", "The remaining notes are on the crystal's structure and ground state.", "r²SCAN can choose the wrong magnetic order, or give one to a crystal that really has none."], "caution": "The crystal's structure or ground state is in some doubt; see the notes after the results.", "structure": {"cell": {"a": 13.857, "b": 3.499, "c": 5.927, "beta": 97}, "sites": [["Na", "2a", 0, 0, 0], ["Cr", "2a", 0.2509, 0, 0.1139], ["Ti", "2a", 0.7503, 0, 0.5927], ["S", "2a", 0.1482, 0, 0.4147], ["S", "2a", 0.3489, 0, 0.8051], ["S", "2a", 0.6542, 0, 0.9195], ["S", "2a", 0.8519, 0, 0.3023]], "relaxed_in": "r²SCAN", "starting_structure": "a calculated one, made by putting other elements into a structure from the Materials Project or the Crystallography Open Database and relaxing it with the learned potential PET-OMat"}, "values": {"filled_shells": {"Cr 3d": {"electrons_per_atom": 4.7, "centre_eV": -2.16, "lower_mark_eV": -5.4, "upper_mark_eV": -0.7}, "Ti 3d": {"electrons_per_atom": 2.6, "centre_eV": null, "lower_mark_eV": null, "upper_mark_eV": -1.4}, "S 3p": {"electrons_per_atom": 4.7, "centre_eV": -2.84, "lower_mark_eV": -4.5, "upper_mark_eV": -1.0}}, "shares_within_0.3_eV_of_the_valence_band_top_percent": {"S 3p": 77, "Cr 3d": 16, "Ti 3d": 5, "the rest": 2}, "shares_within_0.3_eV_of_the_conduction_band_bottom_percent": {"Ti 3d": 77, "S 3p": 15, "Cr 3d": 2, "the rest": 6}, "shares_of_the_highest_filled_state_percent": {"S 3p": 93, "Ti 3d": 5, "the rest": 1}, "shares_of_the_lowest_empty_state_percent": {"Ti 3d": 81, "S 3p": 10, "Cr 3d": 2, "the rest": 7}}, "ground_state": {"method": "r²SCAN", "program": "our DFT code", "energy_above_hull_meV_per_atom": 0, "magnetic_order": "antiferromagnetic"}, "notes_on_the_results": {"notes": ["Part of Ti 3d lies far down, among the s bands, which pull its lower mark down to −7.9 eV, and can pull its centre too, which comes out at −3.20 eV, so neither is given as a value.", "The remaining notes are on the crystal's structure and ground state.", "Without a U, the gap in r²SCAN of a compound with moments on an open d shell can be several times too narrow."]}, "run_times": {"this_property": ["Our DFT code, r²SCAN single point with density of states (14 atoms, 9×9×9 k-mesh, 16×16×16 k-mesh for the density of states, spin-polarised): 7.3 min on 16 vCPUs (Intel Xeon)."]}}